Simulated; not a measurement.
{"formula": "Ba2RhNbO6", "space_group": "Fm-3m", "property": "Bader charges", "method": {"name": "r²SCAN, with Bader's analysis of the density", "program": "our DFT code", "known_error": "In our tests on over 100 crystals, our DFT code's and VASP's mean charges of an element differed by 0.01 e in the median, and by about 0.3 e at most, in perchlorates, where our DFT code's match a calculation with all the electrons."}, "notes": ["A Bader charge is not an oxidation state: in a salt it's usually smaller, and in an alloy it also counts how the atoms share the space.", "Our own script averages the atoms' charges, and gives any maximum of the density on a bond between two like atoms of a non-metal or metalloid to those atoms.", "The remaining notes are on the crystal's structure and ground state.", "In our tests on compounds of Rh, Ir, Pd, Pt or Au with oxygen or a halogen, the gap in r²SCAN was typically 30 to 50% narrower than HSE06's, which may itself be too wide."], "caution": "The crystal's structure or ground state is in some doubt; see the notes after the results.", "structure": {"cell": {"a": 8.098}, "sites": [["Ba", "8c", 0.25, 0.25, 0.25], ["Rh", "4a", 0, 0, 0], ["Nb", "4b", 0.5, 0.5, 0.5], ["O", "24e", 0.254, 0, 0]], "relaxed_in": "r²SCAN", "starting_structure": "a calculated one from the Alexandria database"}, "values": {"mean_charges_e": {"Ba": 1.59, "Rh": 1.43, "Nb": 2.76, "O": -1.23}, "mean_basin_volumes_Å3": {"Ba": 20.7, "Rh": 11.5, "Nb": 8.9, "O": 11.8}}, "ground_state": {"method": "r²SCAN", "program": "our DFT code", "energy_above_hull_meV_per_atom": 12, "magnetic_order": "none"}, "notes_on_the_results": {"notes": ["The remaining notes are on the crystal's structure and ground state.", "The crystal lies 12 meV per atom above another structure of this formula, one built by analogy with a form of Ba₂CrNbO₆, in space group P6_3/mmc."]}, "run_times": {"this_property": ["Our DFT code, r²SCAN single point with Bader charges (10 atoms, 7×7×7 k-mesh): 8 s on 4 vCPUs (AMD EPYC)."]}}